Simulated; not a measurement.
{"formula": "SiO2", "space_group": "P1", "property": "relaxed structure and formation energy", "method": {"name": "r²SCAN", "program": "dft", "known_error": "On oxides and halides in our tests, it missed measured formation enthalpies by 0.07 eV per atom and volumes by 1% on average. Its competing phases and elements may have used any of our builds. Put on one zero, their energies agreed within 0.13 meV per atom in nine of ten, but about one magnetic run in fifty ended in another state."}, "notes": ["The hull is built from a list of measured and predicted phases of these elements, in the same method. Most of those were relaxed by a learned potential and then loosely by DFT, which in a few left the potential's cell as it was.", "A label such as Si1 counts that element's sites, in the structure's order.", "The formation energy is relative to diamond Si and O₂ molecules.", "The gap in r²SCAN is typically 20 to 30% too narrow, by our tests."], "structure": {"cell": {"a": 8.614, "b": 8.653, "c": 16.478, "alpha": 91.14, "beta": 90.11, "gamma": 119.79}, "sites": [["Si", "1a", 0, 0, 0], ["Si", "1a", 0.0088, 0.3514, 0.5942], ["Si", "1a", 0.0187, 0.3397, 0.0716], ["Si", "1a", 0.0308, 0.024, 0.5396], ["Si", "1a", 0.291, 0.0083, 0.2597], ["Si", "1a", 0.2974, 0.6857, 0.3318], ["Si", "1a", 0.3263, 0.6816, 0.8344], ["Si", "1a", 0.3334, 0.0289, 0.7813], ["Si", "1a", 0.3309, 0.0062, 0.0718], ["Si", "1a", 0.3404, 0.6811, 0.5188], ["Si", "1a", 0.3618, 0.6782, 0.0213], ["Si", "1a", 0.3751, 0.0256, 0.5933], ["Si", "1a", 0.6367, 0.6683, 0.7477], ["Si", "1a", 0.6439, 0.3714, 0.8508], ["Si", "1a", 0.6415, 0.3351, 0.3139], ["Si", "1a", 0.6561, 0.7002, 0.2923], ["Si", "1a", 0.6761, 0.6625, 0.5602], ["Si", "1a", 0.6782, 0.3665, 0.0387], ["Si", "1a", 0.6874, 0.3321, 0.5014], ["Si", "1a", 0.695, 0.7016, 0.1048], ["Si", "1a", 0.9663, 0.3547, 0.7808], ["Si", "1a", 0.9669, 1.0022, 0.8126], ["Si", "1a", 0.9815, 0.3415, 0.2582], ["Si", "1a", 0.9881, 0.0307, 0.3524], ["O", "1a", 0.0228, 0.2074, 0.8001], ["O", "1a", 0.0303, 0.3102, 0.1673], ["O", "1a", 0.0613, 0.069, 0.4446], ["O", "1a", 0.0663, 0.2, 0.5906], ["O", "1a", 0.0652, 0.2064, 0.0215], ["O", "1a", 0.1038, 0.9684, 0.2983], ["O", "1a", 0.1113, 0.5452, 0.2879], ["O", "1a", 0.1169, 0.5455, 0.8172], ["O", "1a", 0.1239, 0.9686, 0.7796], ["O", "1a", 0.16, 0.5422, 0.0488], ["O", "1a", 0.1697, 0.9636, 0.5706], ["O", "1a", 0.1661, 0.9652, 0.0116], ["O", "1a", 0.1771, 0.5408, 0.5723], ["O", "1a", 0.2592, 0.9676, 0.1635], ["O", "1a", 0.2683, 0.6808, 0.4285], ["O", "1a", 0.3577, 0.8822, 0.2997], ["O", "1a", 0.3646, 0.8824, 0.8257], ["O", "1a", 0.3818, 0.6589, 0.925], ["O", "1a", 0.4066, 0.0527, 0.6899], ["O", "1a", 0.4101, 0.8791, 0.0451], ["O", "1a", 0.4212, 0.8755, 0.5617], ["O", "1a", 0.4412, 0.2156, 0.8315], ["O", "1a", 0.4418, 0.6388, 0.7702], ["O", "1a", 0.4416, 0.2135, 0.2775], ["O", "1a", 0.4491, 0.635, 0.31], ["O", "1a", 0.4851, 0.2111, 0.0662], ["O", "1a", 0.4971, 0.6306, 0.5136], ["O", "1a", 0.5064, 0.2109, 0.5505], ["O", "1a", 0.4972, 0.6312, 0.0676], ["O", "1a", 0.6316, 0.6104, 0.654], ["O", "1a", 0.6523, 0.2819, 0.4061], ["O", "1a", 0.6679, 0.4193, 0.9464], ["O", "1a", 0.688, 0.5487, 0.8032], ["O", "1a", 0.6949, 0.5412, 0.3118], ["O", "1a", 0.7013, 0.7568, 0.199], ["O", "1a", 0.745, 0.5386, 0.5175], ["O", "1a", 0.7402, 0.5415, 0.0963], ["O", "1a", 0.7785, 0.3016, 0.8231], ["O", "1a", 0.7773, 0.3012, 0.2589], ["O", "1a", 0.7818, 0.8722, 0.3495], ["O", "1a", 0.7856, 0.8755, 0.7617], ["O", "1a", 0.8205, 0.2984, 0.0471], ["O", "1a", 0.8295, 0.8675, 0.5543], ["O", "1a", 0.846, 0.2975, 0.5306], ["O", "1a", 0.8381, 0.8753, 0.0582], ["O", "1a", 0.9315, 0.9543, 0.9072], ["O", "1a", 0.9445, 0.3661, 0.6842], ["O", "1a", 1.0069, 0.212, 0.3185]], "relaxed_in": "r²SCAN", "before_relaxation": {"source": "a calculated one from the Materials Project", "space_group": "P1", "cell": {"a": 8.593, "b": 8.657, "c": 16.444, "alpha": 91.46, "beta": 90.02, "gamma": 119.72}, "sites": [["Si", "1a", 0, 0, 0], ["Si", "1a", 0.0008, 0.3492, 0.5944], ["Si", "1a", 0.0137, 0.3382, 0.0704], ["Si", "1a", 0.0198, 0.0212, 0.5388], ["Si", "1a", 0.274, 0.0047, 0.2605], ["Si", "1a", 0.2796, 0.6805, 0.3311], ["Si", "1a", 0.306, 0.6774, 0.8343], ["Si", "1a", 0.313, 0.0231, 0.7794], ["Si", "1a", 0.3284, 0.0051, 0.0733], ["Si", "1a", 0.3301, 0.6763, 0.5181], ["Si", "1a", 0.3588, 0.6774, 0.0211], ["Si", "1a", 0.3654, 0.022, 0.5918], ["Si", "1a", 0.6152, 0.6639, 0.748], ["Si", "1a", 0.6212, 0.3653, 0.85], ["Si", "1a", 0.6253, 0.3322, 0.3143], ["Si", "1a", 0.6401, 0.6965, 0.2912], ["Si", "1a", 0.6659, 0.6599, 0.5604], ["Si", "1a", 0.6727, 0.3642, 0.0377], ["Si", "1a", 0.6795, 0.3301, 0.5016], ["Si", "1a", 0.6944, 0.7011, 0.1036], ["Si", "1a", 0.9473, 0.3497, 0.7812], ["Si", "1a", 0.9493, 0.9974, 0.8126], ["Si", "1a", 0.9632, 0.3373, 0.2571], ["Si", "1a", 0.9694, 0.0281, 0.3515], ["O", "1a", 0.0017, 0.2018, 0.8019], ["O", "1a", 0.0123, 0.3035, 0.1663], ["O", "1a", 0.0446, 0.0655, 0.4436], ["O", "1a", 0.0579, 0.1974, 0.5909], ["O", "1a", 0.0648, 0.2065, 0.0213], ["O", "1a", 0.0839, 0.9657, 0.2959], ["O", "1a", 0.0931, 0.5414, 0.2866], ["O", "1a", 0.0955, 0.539, 0.8205], ["O", "1a", 0.1033, 0.9642, 0.7743], ["O", "1a", 0.1599, 0.5412, 0.0519], ["O", "1a", 0.161, 0.9611, 0.5669], ["O", "1a", 0.1685, 0.9677, 0.0102], ["O", "1a", 0.1701, 0.5385, 0.5737], ["O", "1a", 0.2496, 0.9642, 0.1639], ["O", "1a", 0.2527, 0.6701, 0.4282], ["O", "1a", 0.3375, 0.8785, 0.3027], ["O", "1a", 0.3408, 0.8765, 0.8253], ["O", "1a", 0.3697, 0.6592, 0.9239], ["O", "1a", 0.3915, 0.0456, 0.689], ["O", "1a", 0.4084, 0.8776, 0.0476], ["O", "1a", 0.4125, 0.8727, 0.5595], ["O", "1a", 0.4181, 0.2097, 0.8303], ["O", "1a", 0.4182, 0.6337, 0.7678], ["O", "1a", 0.4232, 0.2096, 0.28], ["O", "1a", 0.432, 0.6323, 0.306], ["O", "1a", 0.4853, 0.2092, 0.0709], ["O", "1a", 0.488, 0.6268, 0.5118], ["O", "1a", 0.4996, 0.2086, 0.5513], ["O", "1a", 0.4998, 0.6315, 0.0625], ["O", "1a", 0.6174, 0.6091, 0.6541], ["O", "1a", 0.6422, 0.2806, 0.4061], ["O", "1a", 0.6468, 0.4099, 0.9461], ["O", "1a", 0.663, 0.5432, 0.8042], ["O", "1a", 0.6776, 0.5379, 0.3132], ["O", "1a", 0.6907, 0.7508, 0.1981], ["O", "1a", 0.7374, 0.5363, 0.5191], ["O", "1a", 0.7412, 0.5419, 0.0946], ["O", "1a", 0.7557, 0.2965, 0.8198], ["O", "1a", 0.7587, 0.2978, 0.2571], ["O", "1a", 0.7628, 0.8698, 0.3488], ["O", "1a", 0.7626, 0.8704, 0.7651], ["O", "1a", 0.8193, 0.3001, 0.0401], ["O", "1a", 0.8194, 0.8647, 0.5553], ["O", "1a", 0.8395, 0.2958, 0.5297], ["O", "1a", 0.842, 0.877, 0.0603], ["O", "1a", 0.9267, 0.951, 0.9077], ["O", "1a", 0.9341, 0.3639, 0.6842], ["O", "1a", 0.9876, 0.2093, 0.3185]]}}, "values": {"formation_energy_eV_per_atom": -3.014, "energy_above_hull_meV_per_atom": 7, "cohesive_energy_eV_per_atom": 6.46, "band_gap_eV": 6.39, "gap_is_direct": true, "least_direct_gap_eV": 6.39, "density_g_per_cm3": 2.25, "volume_Å3_per_atom": 14.8, "magnetic_order": "none", "dimensions_of_bonding": 3, "is_polar": true, "nearest_neighbours_Å": {"Si–O": 1.61}, "neighbours": {"Si1, Si2, Si3, Si4, Si5, Si6, Si7, Si8, Si9, Si10, Si11, Si12, Si13, Si14, Si15, Si16, Si17, Si18, Si19, Si20, Si21, Si22, Si23 and Si24": "4 O at 1.61 to 1.62 Å [SiO₄ tetrahedron]", "O1, O2, O3, O4, O5, O6, O7, O8, O9, O10, O11, O12, O13, O14, O15, O16, O17, O18, O19, O20, O21, O22, O23, O24, O25, O26, O27, O28, O29, O30, O31, O32, O33, O34, O35, O36, O37, O38, O39, O40, O41, O42, O43, O44, O45, O46, O47 and O48": "2 Si at 1.61 to 1.62 Å (137 to 160° apart)"}, "shortest_distances_of_other_pairs_Å": {"Si–Si": 3.01}, "lowest_mixture_of_other_formulas": [{"formula": "Si6O13", "space_group": "C2/m", "share_of_atoms": 0.745, "formation_energy_eV_per_atom": -2.693, "structure_is_from": "the Materials Project"}, {"formula": "Si5O8", "space_group": "P1", "share_of_atoms": 0.255, "formation_energy_eV_per_atom": -2.453, "structure_is_from": "the Materials Project"}], "energy_above_that_mixture_meV_per_atom": -382}, "measured": ["Measured on SiO2 (amorphous): band gap 9.3 eV (photoconductivity).", "Measured on SiO2 (phase not stated): band gap 9.0 eV (indirect).", "Measured on SiO2 (amorphous, fused silica): band gap 9.0 eV (298 K).", "Measured on SiO2 (phase not stated): cohesive energy 1861.3 kJ/mol (atomization enthalpy from thermochemical formation enthalpies).", "Measured on SiO2 (phase not stated): cohesive energy 433 kcal/mol.", "Measured on SiO2 (hexagonal quartz-like): density 2.65 g/cm³.", "Measured on SiO2 (phase not stated): density 2.65 g/cm³ (crystalline).", "Measured on SiO2 (amorphous, fused silica): density 2.21 g/cm³ (298 K).", "Measured on SiO2 (alpha quartz, P3121): formation enthalpy -910.94 kJ/mol.", "Measured on SiO2 (low-quartz, P3121): formation enthalpy -910.6 kJ/mol (298 K).", "Measured on SiO2 (α-quartz, P3121): formation enthalpy -217 kcal/mol.", "Measured on SiO2 (P42/mnm): optical gap 8.75 eV (single crystal, 290 K, optical absorption threshold).", "Measured on SiO2 (P3221): volume 12.56 Å³/atom (diffraction).", "Measured on SiO2 (P3121): volume 12.58 Å³/atom (diffraction).", "Measured on SiO2 (P3221): volume 12.55 Å³/atom (diffraction)."], "notes_on_the_results": {"notes": ["DFT reaches this structure both by itself and after a learned potential has taken the relaxation's first steps. No distortion of lower symmetry was looked for, except any that an order of spins or orbitals brings, so the crystal may be unstable against one.", "Through its 4 O, each Si shares corners with 4 Si (Si–O–Si 137 to 160°).", "The crystal lies 7 meV per atom above another structure of this formula, a measured one (COD 9005017) in space group P3_221. That structure has a formation energy of −3.021 eV per atom and 12.6 Å³ per atom, and is listed with 9 atoms in its primitive cell. On its own mesh of k-points, that structure's gap is 6.6 eV in r²SCAN.", "No moments survive from a start with parallel spins.", "The band gap is direct, at Γ. The valence bands are as high at a point near k = (−0.53, 0.24, 0.01), to within 0.01 eV. Here k is in the reciprocal axes of the conventional cell."]}, "run_times": {"relaxation_and_ground_state": ["The learned potential PET-MAD, first guess at the structure, which DFT may not use (72 atoms): 82 s on 4 vCPUs (AMD EPYC).", "r²SCAN single point, 3 runs (72 atoms): from 36 s (12 k-points, spin-polarised) to 66 s (50 k-points) on 16 vCPUs (AMD EPYC), summing to 2.6 min.", "r²SCAN relaxation, 3 runs (72 atoms, 12 k-points): from 28 s (3 steps) to 54 s (7 steps) on 16 vCPUs (AMD EPYC), summing to 2.0 min.", "r²SCAN single point with band energies, 2 runs (72 atoms, 12 k-points): 54 s (bands at 30 k-points) and 99 s (bands at 61 k-points) on 16 vCPUs (AMD EPYC).", "Together these used 2.0 vCPU-hours."]}}